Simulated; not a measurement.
{"film": "amorphous In–Ga–Zn oxide (In:Ga:Zn = 3:1:2)", "defect": "an oxygen vacancy", "method": "Plane-wave PAW DFT in VASP 6.6.1, with the potentials In_d, Ga_d_GW, Zn, O and H, at 450 eV, in a periodic amorphous cell of about 72 metal atoms, made self-consistent at the one k-point (¼, ¼, ¼). Each run begins with a rough one in PBEsol, which in a charged cell gives a BRMIX warning, as it starts from neutral atoms. Every run is a single point at a structure that r²SCAN relaxed in our DFT code, in a cell that a learned potential had quenched. A defect's structure is a minimum from a search about one site. It needn't be the lowest there, nor its charge the stable one. The cell has one defect for about 100 O, and a uniform background cancels any charge. Its O are matched to the perfect film's by the least movement, which also names any vacant site, and a distance from the defect is from the nearest of that site and its H. r²SCAN and LAK are meta-GGAs, and HSE06 is a screened hybrid. A shift is a core electron's binding energy, as XPS sees it, less its element's mean in the perfect cell. An initial-state shift has no hole, and is that of the depth of r²SCAN's 1s level, for the metals too. A shift with the hole comes from the cost in total energy of taking an electron from one atom's O 1s, In 3d, Ga 2p or Zn 2p shell and out of the cell, while the valence electrons relax, without spin, and the atoms and the other core electrons are held. That cost less the 1s level's depth is set against its mean over eight O, or two atoms of that metal, drawn at random from the perfect cell, and the difference is added to the initial-state shift. A defect's cell is aligned with the perfect one on the levels of the half of the atoms that lie furthest from the defect. The atoms described are any hydroxyl's O, the nearest metal to any H on metal and, where electrons are trapped, the nearby metal or pair of metals whose spheres gain most s electrons in r²SCAN. Beside an H, those must also match the metals that hold the electrons in our DFT code. If that leaves no O or no metal, the most changed one is added, which is that within 4 Å whose 1s level the defect moves most, up or down. In, Ga and Zn count as bonded to O within 2.65, 2.35 and 2.5 Å, and to H within 2.45, 2.2 and 2.25, and H to O within 1.3.", "film's_making": "The film is modelled by 7 cubic, periodic and stoichiometric cells of 168 atoms, with no surface and no hydrogen of their own. A learned potential cooled each from a melt, at 10 K/ps from 1,900 to 700 K, at no pressure. 1 more of this film's cells was dropped for beginning to crystallise. r²SCAN relaxed the cells to zero pressure, though a cube keeps a shear stress of about 1 GPa, and aged them: it put a vacancy (neutral, and +2) or a proton at each O, or a hydride beside each metal atom, relaxed, undid that and relaxed again, and kept any form that was over 0.04 eV lower with no O–O or metal–metal bond. A wider search can still find lower ones. A sputtered or ALD film isn't made so, and its structure may differ.", "known_errors": "An initial-state shift can have the wrong sign beside a defect: in our first 450 or so defects, r²SCAN's hole added 0.4 to 1.0 eV at a hydroxyl, and took 0.3 to 1.0 eV from a metal with trapped electrons, 0.2 ± 0.1 from a hydride's metal and 0.1 ± 0.2 from an O beside a vacancy. Beside a charged defect that was alone, with no free carriers, the shifts would be roughly 0.2 eV higher for each positive charge and lower for each negative one, which can be 100% of them, and that isn't added. The few drawn atoms leave the zero of the shifts with a hole unsure by about 0.04 eV, or 8% of a shift of 0.5 eV. In five defects' cells, a cutoff of 600 eV or four k-points moved r²SCAN's shifts by at most 0.01 eV, or 2% of their mean size. Between gases, such shifts were within about 5% of those of PySCF with all electrons, though each metal had only two or three gases. No larger cell was tried, and no second code has repeated a film.", "lab_check": "Against hydroxyls' measured O 1s shifts in eight crystalline hydroxides and oxyhydroxides, r²SCAN's were 14% (0.16 eV) off on average, mostly too small, which passes our bar of 25%. LAK's and HSE06's were 12% off. In amorphous InGaZnO₄, ZnGa₂O₄ and ZnAl₂O₄, seven separations of O 1s from a metal's line, less the same in that metal's own oxide, were 92% (0.23 eV) off in r²SCAN, which misses that bar, though the sources themselves scatter by 0.1 to 0.3 eV. The shifts of metal–metal bonds in GaSe and InSe had the right sign and were 33% too small, but are too few for a test. No shift at a vacancy or a hydride was checked.", "series": "XPS shifts: oxygen vacancies in amorphous In–Ga–Zn oxide (In:Ga:Zn = 3:1:2)", "cell": {"name": "cell 4, site 103", "atoms_with_no_defect": "In36 Ga12 Zn24 O96", "side_Å": 12.93, "film's_density_g/cm³": 6.19}, "charge": "+2", "metals_about_the_vacant_site_in_the_perfect_film": "In3Zn", "atoms_within_4_Å_of_the_defect_or_described_below,_by_their_numbers_in_this_cell,_xyz_in_Å": "the vacant site: 0.00 0.00 0.00; In 23: -1.15 1.61 -1.37; In 9: -1.91 -0.13 1.58; O 162: -1.46 -1.95 0.65; In 30: 2.39 -0.34 0.85; O 146: 1.81 -1.71 -0.61; Zn 70: 0.26 -2.74 -0.21; O 129: 0.12 2.80 -0.16; O 85: -0.50 0.84 2.64; O 145: -2.58 1.19 0.11; O 119: 2.07 1.62 1.66; O 125: 2.78 0.96 -1.07; O 164: -2.04 -0.21 -2.42; O 107: 1.45 -1.26 2.55; O 89: 0.20 1.79 -2.92; In 20: 0.33 2.70 2.26; Zn 68: -0.70 -1.46 -3.24; O 126: -0.98 -3.01 -1.81; In 5: 2.30 2.85 -0.15; Ga 44: 0.31 -0.44 3.79; In 19: 1.99 0.87 -3.16; In 13: -2.81 -2.45 -0.98", "atoms": [{"line": "O 1s of atom 146", "is": "the most changed O within 4 Å", "neighbours_(and_how_many_O_each_metal_has)": "Ga at 1.90 Å (5 O), Zn at 1.91 Å (5 O), In at 2.08 Å (5 O)", "from_the_defect_Å": 2.57, "in_the_perfect_film": "Ga at 1.83 Å (5 O), Zn at 1.90 Å (4 O), In at 2.12 Å (6 O)", "moved_from_there_Å": 0.29, "initial-state_shift_in_r²SCAN_eV": 0.02, "of_which_the_change_from_the_perfect_film_eV": 0.42, "shift_with_the_hole_eV": {"r²SCAN": 0.03, "LAK": 0.04, "HSE06": 0.03}}, {"line": "In 3d of atom 23", "is": "the most changed metal within 4 Å", "neighbours": "O at 2.06, 2.10, 2.11, 2.12 and 2.29 Å; nearest metal Ga at 3.06 Å", "from_the_defect_Å": 2.41, "in_the_perfect_film": "O at 2.08, 2.13, 2.14, 2.18, 2.28 and 2.32 Å; nearest metal Ga at 3.03 Å", "moved_from_there_Å": 0.28, "initial-state_shift_in_r²SCAN_eV": -0.03, "of_which_the_change_from_the_perfect_film_eV": 0.52, "shift_with_the_hole_eV": {"r²SCAN": -0.03, "LAK": -0.04, "HSE06": -0.01}}], "other_atoms_within_4_Å": {"columns": "the atom (and its neighbours), its distance from the defect in Å, its initial-state shift in r²SCAN, and the change in that from the perfect film, in eV", "rows": ["In 9 (5 O, was 6 O) 2.48 -0.03 0.36", "O 162 (In2Zn2) 2.52 0.44 0.40", "In 30 (5 O, was 6 O) 2.56 0.02 0.50", "Zn 70 (5 O, was 4 O) 2.76 0.33 0.29", "O 129 (In4) 2.81 0.04 0.29", "O 85 (In2Ga) 2.82 -0.32 0.29", "O 145 (In3, was In4) 2.84 0.36 0.24", "O 119 (In4) 3.11 -0.19 0.06", "O 125 (In4) 3.14 0.08 0.06", "O 164 (InGaZn) 3.17 0.17 0.16", "O 107 (In2Ga) 3.20 -0.32 0.24", "O 89 (In3) 3.43 -0.53 0.13", "In 20 (6 O) 3.53 -0.34 0.02", "Zn 68 (4 O) 3.62 0.07 -0.01", "O 126 (In2Zn2) 3.65 0.27 -0.09", "In 5 (6 O) 3.67 -0.09 0.01", "Ga 44 (5 O) 3.82 -0.14 0.19", "In 19 (5 O) 3.83 -0.07 0.03", "In 13 (5 O) 3.85 0.02 0.04"]}, "initial-state_shifts_in_r²SCAN_of_the_cell's_95_O": {"mean_change_from_the_perfect_film_of_the_11_within_4_Å_eV": 0.2, "greatest_eV": {"here": 0.94, "at_the_same_sites_in_the_perfect_film": 1.11}, "number_over_+0.8_eV": {"here": 2, "at_the_same_sites_in_the_perfect_film": 3}}, "rough_addition_to_the_shifts_beside_the_defect_if_it_were_alone,_with_no_background_or_free_carriers,_as_a_point_charge_in_the_film's_calculated_static_permittivity_eV": 0.37, "mean_seconds_for_one_hole_on_16_vCPUs,_with_the_last_two_starting_from_r²SCAN's_orbitals": {"the start in PBEsol": 250, "r²SCAN": 371, "LAK": 504, "HSE06": 2180}, "run_times": ["r²SCAN ground state, with core levels and field gradients, in VASP, 2 runs (167 to 168 atoms): 436 to 1,009 s each on 16 vCPUs (Intel Xeon).", "single points with a core hole in r²SCAN, then LAK, then HSE06, in VASP, 2 runs (167 atoms): 3,294 to 3,320 s each on 16 vCPUs (Intel Xeon).", "LAK ground state, with core levels and field gradients, in VASP (167 atoms): 804 s on 16 vCPUs (Intel Xeon).", "HSE06 ground state, with core levels and field gradients, in VASP (167 atoms): 2,967 s on 16 vCPUs (Intel Xeon)."]}